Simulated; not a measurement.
{"property": "formation energy and charge levels of a defect in a 2D semiconductor or insulator", "host": "monolayer MoSe₂ (2H)", "formula": "MoSe2", "defect": "N on a site of Se beside N on a site of Se across the layer", "symbol": "N_Se–N_Se(across)", "series": ["Atoms on a site of Se, beside another of the same across the layer, in monolayer MoSe₂, with what is put in changing", "Monolayers with N on the site of an anion beside N on the site of an anion across the layer, with the host changing"], "method": "Plane-wave PAW DFT in our DFT code, on a free-standing monolayer that repeats only in its plane, with no symmetry and no vibrations. r²SCAN+rVV10 made 68 rough relaxations in a cell of 48 sites at one k-point, from different sites, remade bonds, random moves and net spins, and from the lowest neutral shapes among 120 relaxations in the learned potential PET-MAD and in another. r²SCAN+rVV10 relaxed the lowest few at each charge in the main cell of 108 sites at Γ, and HSE06, which has no dispersion here, relaxed the lowest few of those, and each charge's shape at the next. r²SCAN+rVV10 also tried HSE06's lowest. rev-vdW-DF2 relaxed only r²SCAN+rVV10's lowest, or failing that HSE06's. Each of these three functionals has its own lattice, which is held. Forces were brought under 0.025 eV/Å. The charges from −2 to +2 were tried. The screened hybrid is a single point on HSE06's structure. It is r²SCAN with a share of exact exchange that follows the sheet's calculated screening, from 6% at short range to 100% at long range. Spin–orbit coupling is only in the values that name it, which are single points with any moment along the normal. Each listed charge's lowest state in the main cell was tested by our DFT code's search for lower electronic states. A charged cell is corrected to a lone defect by our own form of the dielectric-slab correction (after Komsa and others, Phys. Rev. X 4, 031044), with r²SCAN+rVV10's static polarisabilities and the far atoms' potentials.", "lab_check_and_known_error": "This kind missed its lab check for levels, sites and ionisation energies, and passed it for the type of doping. The levels were measured by tunnelling in Mo and W dichalcogenides on substrates, while these sheets are free, and are themselves uncertain by 0.1 to 0.35 eV. With spin–orbit shifts added, HSE06's one-electron levels missed 21 measured depths by 0.30 eV on average (14% of the gap, against a mark of 10%), mostly by being shallower, and ordered 87% of clearly different pairs rightly. Its charge transition levels missed 12 by 0.29 eV (15%), the screened hybrid's by 0.27 (14%), and both ordered only 55% rightly. HSE06 had the measured type of doping in 24 of 26 cases, and the site, shape or spin in 10 of 14, some of them measured on thicker crystals, and two hosts' ionisation energies missed by 3% on average. Before doubtful measurements were set aside those were 25 of 29, 10 of 15 and, for three hosts, 6%. No formation energy was checked against a measurement. In r²SCAN+rVV10, and mostly in Mo and W dichalcogenides, a cell about twice as large moved formation energies and levels by 0.02 eV on average (under 1% of the mean energy or gap), though a shallow carrier's can move by 0.2. In that functional VASP repeated 49 formation energies to 0.02 eV on average (0.7% of their mean size), and 99 levels to under 0.01 eV (0.3% of the gap). In 59 cases from across this kind, a search with three times the starts found an HSE06 state that was over 0.1 eV lower (4% of a typical gap) at 10 of 195 charges, by up to 0.85 eV, though at none in a Mo or W dichalcogenide.", "definitions": "A defect counts as named while its guests stay near their sites and no other atom leaves its own by most of a bond. Other defects of the same atoms, such as swaps, weren't searched in full. Charge transition levels are thermodynamic, between the lowest shapes and spins found at each charge, and include the weakly screened energy of charging a sheet in vacuum. Of the band gaps, only the screened hybrid's and G₀W₀'s have that energy too, so a level just beyond another method's edge (a negative depth) can be inside a free sheet's gap. The screened hybrid's depths can be a few tenths of an eV too large, as its gap is mostly wider than G₀W₀'s and lacks spin–orbit coupling. A substrate or a dielectric would narrow the gap, and make donors and acceptors shallower. A carrier spreads over the cell if its mean weight on the outer half of the atoms is over 60% of that on all. A charge that is only such a carrier isn't counted, and a method that doesn't hold a charge has no value for its levels. A defect that is positive at mid-gap acts as a donor, and one that is negative as an acceptor, while a neutral one may still be a deep trap. There two charges are given where a level lies within 0.1 eV, and a neutral defect's spread carrier counts as given up. The screening length is 2π times the in-plane polarisability. One-electron levels are Kohn–Sham eigenvalues above that method's valence band, aligned by the far atoms with no charge correction. They're among the ten bands on either side of the last filled one, less those that spread over the cell. Without spin or spin–orbit coupling each holds two electrons. HSE06's solid reservoirs have r²SCAN+rVV10's cells, which are scaled to its own minimum unless they hold layers, chains or molecules. In a limit that is rich in one of the host's elements, the monolayer sets the other's, and no further compound is considered. A method in which the monolayer is unstable against its elements has no such limits. Heights count from the bent sheet, and nearest atoms are in Å from the defect's middle, with z along the normal. Moments are Hirshfeld's. A small v is a vacancy.", "notes": ["At the charge +2, r²SCAN+rVV10 didn't hold a further hole at the defect.", "At the charge +1, HSE06 didn't hold a further hole at the defect.", "In HSE06 the charge -1 is stable over less than 0.15 eV, which is within the method's error."], "host_values": {"lattice_constants_Å": {"HSE06": [3.281], "r²SCAN+rVV10": [3.304], "rev-vdW-DF2": [3.304]}, "bonds_in_HSE06_Å": {"Mo–Se": [2.51]}, "band_gap_eV": {"HSE06": 1.98, "screened hybrid": 2.44, "r²SCAN+rVV10": 1.57, "rev-vdW-DF2": 1.49, "r²SCAN+rVV10 with spin–orbit coupling": 1.46, "G₀W₀ from r²SCAN, on HSE06's structure": 2.18}, "valence_band_from_the_vacuum_eV": {"HSE06": -5.72, "screened hybrid": -5.99, "r²SCAN+rVV10": -5.58, "rev-vdW-DF2": -5.53, "r²SCAN+rVV10 with spin–orbit coupling": -5.48}, "static_screening_length_in_r²SCAN+rVV10_Å": 49.5, "carriers_trapped_by_the_perfect_sheet": {"about": "In the same cells and methods, the sheet with no defect was searched for a pair of holes or of electrons that traps itself, from joined atoms and broken bonds, and in HSE06 for a single carrier, from a few distortions. A positive depth means that they are lower trapped than in the band, and a negative one that the state is metastable. No barrier to trapping was calculated, and none of this was checked against a measurement.", "states": [{"carriers": "an electron", "structure_in_HSE06": "No bond is made or broken. The largest moment is 0.53 μB, on Mo.", "transition": "(0/-1)", "below_the_conduction_band_eV": {"HSE06": -0.29, "screened hybrid": -0.07}}]}, "formation_energy_eV_per_formula_unit": {"HSE06": -2.31, "r²SCAN+rVV10": -2.05, "rev-vdW-DF2": -1.85}}, "formation_energy_when_neutral_eV": {"from N₂ gas and solid Se (P3_121)": {"HSE06": 3.23, "r²SCAN+rVV10": 2.71, "rev-vdW-DF2": 2.54}, "on the two limits": "They are lower bounds, since a guest's own compounds with the host's elements may form first, which can raise them by several eV.", "Mo-rich, with N from N₂ gas": {"HSE06": 0.92, "r²SCAN+rVV10": 0.66, "rev-vdW-DF2": 0.69}, "Se-rich, with N from N₂ gas": {"HSE06": 3.23, "r²SCAN+rVV10": 2.71, "rev-vdW-DF2": 2.54}}, "energy_to_part_it_into_its_two_neutral_defects_eV": {"HSE06": 0.55, "r²SCAN+rVV10": 0.21, "rev-vdW-DF2": 0.11}, "charge_with_the_Fermi_level_at_mid_gap": {"HSE06": "0", "screened hybrid": "0", "r²SCAN+rVV10": "0", "rev-vdW-DF2": "0"}, "charges_stable_within_the_gap": {"HSE06": [0, -1, -2], "screened hybrid": [0, -1, -2]}, "charge_transition_levels": [{"transition": "(0/-1)", "from_the_vacuum_eV": {"HSE06": -3.97, "screened hybrid": -4.16, "r²SCAN+rVV10": -4.2, "rev-vdW-DF2": -4.23, "r²SCAN+rVV10 with spin–orbit coupling": -4.19}, "above_the_valence_band_eV": {"HSE06": 1.75, "screened hybrid": 1.82, "r²SCAN+rVV10": 1.38, "rev-vdW-DF2": 1.3, "r²SCAN+rVV10 with spin–orbit coupling": 1.29}, "below_the_conduction_band_eV": {"HSE06": 0.22, "screened hybrid": 0.61, "r²SCAN+rVV10": 0.19, "rev-vdW-DF2": 0.19, "r²SCAN+rVV10 with spin–orbit coupling": 0.17}}, {"transition": "(-1/-2)", "from_the_vacuum_eV": {"HSE06": -3.94, "screened hybrid": -3.98, "r²SCAN+rVV10": -4.02, "rev-vdW-DF2": -4.1, "r²SCAN+rVV10 with spin–orbit coupling": -4.02}, "above_the_valence_band_eV": {"HSE06": 1.78, "screened hybrid": 2.0, "r²SCAN+rVV10": 1.56, "rev-vdW-DF2": 1.43, "r²SCAN+rVV10 with spin–orbit coupling": 1.46}, "below_the_conduction_band_eV": {"HSE06": 0.2, "screened hybrid": 0.43, "r²SCAN+rVV10": 0.01, "rev-vdW-DF2": 0.06, "r²SCAN+rVV10 with spin–orbit coupling": 0.0}}], "agreement_of_the_methods": "HSE06, r²SCAN+rVV10 and rev-vdW-DF2 agree on the sign of the formation energy from the elements, and span 0.69 eV, or 21% of the largest. HSE06, screened hybrid, r²SCAN+rVV10 and rev-vdW-DF2 agree on its charge at mid-gap. From the vacuum, the 4 functionals' (0/-1) levels span 0.26 eV, or 13% of HSE06's gap. From the vacuum, the 4 functionals' (-1/-2) levels span 0.16 eV, or 8% of HSE06's gap.", "states": [{"charge": 0, "method": "HSE06", "net_spin_μB": 0, "structure": "One N lies 0.91 Å inwards from a site of Se, with 1 N at 1.47 Å and 3 Mo at 2.03 Å. One N lies 0.91 Å inwards from a site of Se, with 1 N at 1.47 Å and 3 Mo at 2.03 Å. The two sites are 3.30 Å apart, one above the other. The N and the other N are 1.48 Å apart.", "Bader_charges_e": ["N -0.88", "N -0.88"], "one_electron_levels_in_the_gap_eV": {"HSE06": [], "r²SCAN+rVV10 with spin–orbit coupling": []}, "nearest_atoms": ["N 0.00 0.00 0.74", "N 0.00 0.00 -0.74", "Mo 0.00 -1.89 0.00", "Mo -1.64 0.94 0.00", "Mo 1.64 0.94 0.00", "Se -1.64 2.80 1.67", "Se -1.64 2.80 -1.67", "Se 1.61 -2.82 1.67", "Se 1.61 -2.82 -1.67", "Se 3.24 0.02 -1.67", "Se 1.64 2.80 -1.67", "Se -3.24 0.02 1.67", "Se -3.24 0.02 -1.67", "Se -1.61 -2.82 1.67", "Se -1.61 -2.82 -1.67", "Se 3.24 0.02 1.67", "Se 1.64 2.80 1.67", "Mo 0.00 3.73 0.00", "Mo 3.23 -1.87 0.00", "Mo -3.23 -1.87 0.00"], "next_states_found": [{"higher_by_eV": {"HSE06": 1.02}, "net_spin_μB": 2, "structure": "One N lies 0.57 Å inwards from a site of Se, with 3 Mo at 2.02 Å. One N lies 0.57 Å inwards from a site of Se, with 3 Mo at 2.02 Å. The two sites are 3.30 Å apart, one above the other. The N and the other N are 2.16 Å apart."}]}, {"charge": -1, "method": "HSE06", "net_spin_μB": 1, "structure": "One N lies 0.57 Å inwards from a site of Se, with 3 Mo at 2.02 Å. One N lies 0.57 Å inwards from a site of Se, with 3 Mo at 2.02 Å. The two sites are 3.30 Å apart, one above the other. The N and the other N are 2.16 Å apart.", "largest_moments_μB": ["N 0.45", "N 0.45"], "Bader_charges_e": ["N -1.05", "N -1.05"], "one_electron_levels_in_the_gap_eV": {"HSE06": ["0.02: up, filled, 63% on Mo, 31% on Se, 7% on N", "0.28: down, filled, 58% on Mo, 30% on Se, 12% on N", "1.78: down, empty, 63% on N, 20% on Mo, 17% on Se"], "r²SCAN+rVV10 with spin–orbit coupling": ["0.03: filled", "0.21: filled", "1.04: empty"]}, "charge_correction_eV": 0.74, "nearest_atoms": ["N 0.00 0.00 1.08", "N 0.00 0.00 -1.08", "Mo 0.00 -1.71 0.00", "Mo -1.48 0.86 0.00", "Mo 1.48 0.86 0.00", "Se -1.61 2.77 1.65", "Se -1.61 2.77 -1.65", "Se 1.59 -2.78 1.65", "Se 1.59 -2.78 -1.65", "Se 3.21 0.01 1.65", "Se 3.21 0.01 -1.65", "Se 1.61 2.77 1.65", "Se 1.61 2.77 -1.65", "Se -3.20 0.01 1.65", "Se -3.20 0.01 -1.65", "Se -1.59 -2.78 1.65", "Se -1.59 -2.78 -1.65"], "next_states_found": [{"higher_by_eV": {"HSE06": 0.13}, "net_spin_μB": 1, "structure": "One N lies 0.93 Å inwards and 0.05 Å sideways from a site of Se, with 1 N at 1.44 Å and 3 Mo at 2.04 Å. One N lies 0.93 Å inwards and 0.05 Å sideways from a site of Se, with 1 N at 1.44 Å and 3 Mo at 2.04 Å. The two sites are 3.30 Å apart, one above the other. The N and the other N are 1.44 Å apart. Its moments are opposed (a broken-symmetry state), so this isn't a true gap between multiplets."}, {"higher_by_eV": {"HSE06": 0.32}, "net_spin_μB": 1, "structure": "One N lies 0.46 Å inwards from a site of Se, with 3 Mo at 2.01 Å. One N lies 0.46 Å inwards from a site of Se, with 3 Mo at 2.01 Å. The two sites are 3.30 Å apart, one above the other. Of the host's atoms, these have drawn together: Mo–Mo from 3.28 to 2.81 Å (×3). The N and the other N are 2.38 Å apart."}]}, {"charge": -2, "method": "HSE06", "net_spin_μB": 0, "structure": "One N lies 0.46 Å inwards from a site of Se, with 3 Mo at 2.02 Å. One N lies 0.46 Å inwards from a site of Se, with 3 Mo at 2.02 Å. The two sites are 3.30 Å apart, one above the other. Of the host's atoms, these have drawn together: Mo–Mo from 3.28 to 2.81 Å (×3). The N and the other N are 2.38 Å apart.", "Bader_charges_e": ["N -1.16", "N -1.16"], "one_electron_levels_in_the_gap_eV": {"HSE06": ["0.36: filled, 59% on Mo, 31% on Se, 9% on N"], "r²SCAN+rVV10 with spin–orbit coupling": ["0.00 (×2): filled", "0.09 (×2): filled", "0.33 (×2): filled"]}, "charge_correction_eV": 2.97, "nearest_atoms": ["N 0.00 0.00 1.19", "N 0.00 0.00 -1.19", "Mo 0.00 -1.62 0.00", "Mo 1.41 0.81 0.00", "Mo -1.41 0.81 0.00", "Se 3.19 0.01 1.64", "Se 1.60 2.76 1.64", "Se -3.19 0.01 -1.65", "Se -1.59 -2.76 -1.64", "Se -1.60 2.76 1.64", "Se -1.60 2.76 -1.64", "Se 1.59 -2.77 1.64", "Se 1.59 -2.76 -1.64", "Se 1.60 2.76 -1.64", "Se -3.19 0.01 1.64", "Se -1.59 -2.77 1.64", "Se 3.19 0.01 -1.64"]}], "lowest_neutral_shapes_of_the_search": [{"method": "r²SCAN+rVV10, roughly, in the small cell", "above_the_lowest_eV": 0.0, "net_spin_μB": 0, "structure": "One N lies 0.91 Å inwards from a site of Se, with 1 N at 1.50 Å and 3 Mo at 2.04 Å. One N lies 0.91 Å inwards from a site of Se, with 1 N at 1.50 Å and 3 Mo at 2.04 Å. The two sites are 3.32 Å apart, one above the other. The N and the other N are 1.50 Å apart."}, {"method": "r²SCAN+rVV10, roughly, in the small cell", "above_the_lowest_eV": 1.05, "net_spin_μB": 0, "structure": "One N lies 0.48 Å inwards from a site of Se, with 3 Mo at 2.02 Å. One N lies 0.47 Å inwards from a site of Se, with 3 Mo at 2.02 Å. The two sites are 3.32 Å apart, one above the other. Of the host's atoms, these have drawn together: Mo–Mo from 3.30 to 2.83 Å (×2) and Mo–Mo from 3.30 to 2.84 Å. The N and the other N are 2.37 Å apart."}], "run_times": ["r²SCAN+rVV10 single point in our DFT code (48 atoms): 16 s on 4 vCPUs (AMD EPYC).", "r²SCAN+rVV10 rough relaxations of the search, up to eight in turn, in our DFT code, 14 runs (48 atoms): 42 to 1,087 s each on 4 vCPUs (AMD EPYC 9755).", "relaxations with a learned potential, and not DFT (48 atoms): 2 s on one shared H100.", "relaxations with the learned potential PET-MAD, and not DFT (48 atoms): 83 s on 16 vCPUs (AMD EPYC).", "r²SCAN+rVV10 single point in our DFT code, 5 runs (108 atoms): 47 to 174 s each on 16 vCPUs (AMD EPYC, AMD EPYC 9755).", "r²SCAN+rVV10 relaxation in our DFT code, 9 runs (108 atoms): 152 to 467 s each on 16 vCPUs (AMD EPYC 9755, Intel Xeon 6975P-C, Intel Xeon Platinum 8375C).", "HSE06 single point in our DFT code (108 atoms): 20 s on one H200.", "HSE06 relaxation in our DFT code, 8 runs (108 atoms): 15 to 45 s each on one H100.", "HSE06 search for a lower electronic state in our DFT code, 3 runs (108 atoms): 54 to 84 s each on one H100.", "r²SCAN+rVV10 search for a lower electronic state in our DFT code, 3 runs (108 atoms): 726 to 867 s each on 16 vCPUs (AMD EPYC 9755, Intel Xeon 6975P-C, Intel Xeon Platinum 8488C).", "screened hybrid single point in our DFT code (108 atoms): 43 s on one H200.", "screened hybrid single point with a search for a lower electronic state in our DFT code, 3 runs (108 atoms): 50 to 115 s each on one H100.", "rev-vdW-DF2 single point in our DFT code (108 atoms): 37 s on 16 vCPUs (AMD EPYC).", "rev-vdW-DF2 relaxation with a search for a lower electronic state in our DFT code, 3 runs (108 atoms): 99 to 253 s each on 16 vCPUs (Intel Xeon 6975P-C).", "r²SCAN+rVV10 spin–orbit single point in our DFT code (108 atoms): 20 s on one H200.", "r²SCAN+rVV10 spin–orbit single point with a search for a lower electronic state in our DFT code, 3 runs (108 atoms): 26 to 46 s each on one H100."]}